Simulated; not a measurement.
{"formula": "YPd5Al7", "space_group": "Imm2", "property": "plasma frequency and Fermi velocity", "method": {"name": "r²SCAN", "program": "The DFT code and BoltzTraP2 26.3.1", "known_error": "In our tests on 28 metals, its plasma frequencies missed the measured ones by 13% in the median and were mostly too high, most of all in the magnets Fe and FeSn, at 1.7 and 2.6 times the measured."}, "notes": ["BoltzTraP2 interpolated the bands from 3084 irreducible k-points. The sums over the Fermi surface are at 300 K, without spin–orbit coupling. The plasma frequency is Drude's, unscreened. All electrons are taken to have one mean free path λ, which isn't calculated. Correlations that make electrons heavier are left out."], "structure": {"cell": {"a": 5.347, "b": 9.024, "c": 8.661}, "sites": [["Y", "2a", 0, 0, 0], ["Pd", "2b", 0, 0.5, 0.2824], ["Pd", "8e", 0.2486, 0.2675, 0.749], ["Al", "2a", 0, 0, 0.3564], ["Al", "2a", 0, 0, 0.6581], ["Al", "2b", 0, 0.5, 0.731], ["Al", "4d", 0, 0.2888, 0.4924], ["Al", "4d", 0, 0.3491, 0.0171]], "relaxed_in": "r²SCAN", "starting_structure": "a calculated one from the Alexandria database"}, "values": {"plasma_frequency_eV": 3.1, "rms_fermi_velocity_1e5_m_per_s": 4.34, "resistivity_times_mean_free_path_1e-16_ohm_m2": 25.0, "lowest_plasma_frequency_eV": 2.37, "highest_plasma_frequency_eV": 3.99, "resistivity_times_mean_free_path_along_best_axis_1e-16_ohm_m2": 17.5, "resistivity_times_mean_free_path_along_worst_axis_1e-16_ohm_m2": 34.8}, "ground_state": {"method": "r²SCAN", "program": "dft", "energy_above_hull_meV_per_atom": 104, "magnetic_order": "none"}, "notes_on_the_results": {"notes": ["The plasma frequency is 3.99 eV along c, 2.70 along a and 2.37 along b, with a root mean square of 3.10. On their own k-mesh, these sums have 0.31 states per eV and atom at the Fermi level.", "The resistivity times λ is 17.5 × 10⁻¹⁶ Ω m² along c, 29.4 along a and 34.8 along b, with a harmonic mean of 25.0."]}, "run_times": {"this_property": ["r²SCAN single point with band energies, 11 runs (13 atoms, 256 k-points): from 12 s (bands at 71 k-points) to 78 s (bands at 1,220 k-points) on 16 vCPUs, summing to 6.4 min.", "BoltzTraP2, band interpolation and Boltzmann transport, 5 runs (13 atoms, 6 bands): from 3 s (71 irreducible k-points) to 74 s (3,084 irreducible k-points) on 4 vCPUs (AMD EPYC), summing to 99 s.", "Together these used 1.8 vCPU-hours."]}}